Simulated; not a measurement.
{"formula": "Cs3AuGe4", "space_group": "Pmmn", "property": "band gap", "method": {"name": "HSE06, without phonons or spin–orbit coupling, but for the values that name the coupling", "program": "dft", "known_error": "In our tests on 150 semiconductors to which it gave 1 to 4 eV, HSE06 missed the measured gap by 0.3 eV on average, and was up to about 1 eV too narrow in ionic ones."}, "notes": ["HSE06's band edges were sought on its k-mesh, at points where the ground state's bands lie at or near their edges, and where its own levels pointed to a narrower gap. So a place that symmetry doesn't fix is usually taken from those bands, and is only rough.", "The change that spin–orbit coupling makes to the gap is from HSE06 made self-consistent with it.", "In our tests on 16 gaps under 4 eV, HSE06 with the coupling was 0.2 eV narrower than measured on average, and it can be 1 eV narrower in an ionic crystal.", "Coordinates of k are in the reciprocal axes of the conventional cell."], "structure": {"origin_choice": 2, "cell": {"a": 7.268, "b": 13.158, "c": 6.162}, "sites": [["Cs", "2a", 0.25, 0.25, 0.0675], ["Cs", "4e", 0.25, 0.0159, 0.6572], ["Au", "2b", 0.25, 0.75, 0.8027], ["Ge", "4e", 0.25, 0.6461, 0.1658], ["Ge", "4f", 0.5636, 0.25, 0.564]], "relaxed_in": "r²SCAN", "starting_structure": "a measured one from the Crystallography Open Database"}, "values": {"band_gap_eV": 1.34, "gap_type": "indirect", "valence_top_at": "near k = (0.25, 0.37, 0)", "conduction_bottom_at": "zone-boundary point k = (0.5, 0.5, 0)", "least_direct_gap_eV": 1.45, "least_direct_gap_at": "near k = (0.33, 0.5, 0)", "band_gap_with_spin_orbit_eV": 1.24, "least_direct_gap_with_spin_orbit_eV": 1.35}, "ground_state": {"method": "r²SCAN", "program": "dft", "energy_above_hull_meV_per_atom": 0, "band_gap_eV": 1.1, "band_gap_with_spin_orbit_eV": 0.99, "magnetic_order": "none"}, "notes_on_the_results": {"notes": ["At their nearest, the two edges' k-points lie 0.23 Å⁻¹ apart."]}, "run_times": {"this_property": ["HSE06 single point with band energies (16 atoms, 24 k-points, bands at 7 k-points): 32 s on 32 vCPUs (AMD EPYC).", "HSE06 single point with band energies (16 atoms, 8 k-points, bands at 4 k-points): 30 s on 16 vCPUs (AMD EPYC).", "HSE06+SOC single point with band energies (16 atoms, 8 k-points, bands at 4 k-points): 2.1 min on 32 vCPUs (AMD EPYC).", "Together these used 93 vCPU-minutes."]}}